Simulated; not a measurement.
{"formula": "Ba2ZnSe3", "space_group": "Pnma", "property": "relaxed structure and formation energy", "method": {"name": "r²SCAN+rVV10", "program": "dft", "known_error": "On compounds with a large volume per atom in our tests, it missed measured formation enthalpies by 0.06 eV per atom and volumes by 1.7% on average. Its competing phases and elements may have used one too. Put on one zero, their energies agreed within 0.13 meV per atom in nine of ten, but about one magnetic run in fifty ended in another state."}, "notes": ["A learned potential took the relaxation's first steps, and DFT finished it. No distortion of lower symmetry was looked for, except any that an order of spins or orbitals brings, so the crystal may be unstable against one.", "The hull is built from a list of measured and predicted phases of these elements, in the same method. Most of those were relaxed by a learned potential and then loosely by DFT, which in a few left the potential's cell as it was.", "A label such as Ba1 counts that element's sites, in the structure's order.", "The formation energy is relative to bcc Ba, hcp Zn and trigonal Se.", "Our list of phases has no other structure of this formula, so none was compared.", "The gap in r²SCAN+rVV10 is typically 20 to 30% too narrow, by our tests."], "structure": {"cell": {"a": 9.105, "b": 4.402, "c": 17.648}, "sites": [["Ba", "4c", 0.0816, 0.25, 0.2121], ["Ba", "4c", 0.2505, 0.25, 0.9562], ["Zn", "4c", 0.1372, 0.25, 0.6355], ["Se", "4c", 0.1823, 0.25, 0.7731], ["Se", "4c", 0.375, 0.25, 0.5708], ["Se", "4c", 0.4934, 0.25, 0.1017]], "relaxed_in": "r²SCAN+rVV10", "before_relaxation": {"source": "a calculated one from the Materials Project", "space_group": "Pnma", "cell": {"a": 9.226, "b": 4.444, "c": 17.812}, "sites": [["Ba", "4c", 0.0826, 0.25, 0.2127], ["Ba", "4c", 0.2513, 0.25, 0.9563], ["Zn", "4c", 0.1367, 0.25, 0.636], ["Se", "4c", 0.1805, 0.25, 0.7728], ["Se", "4c", 0.3719, 0.25, 0.5711], ["Se", "4c", 0.4926, 0.25, 0.1021]]}}, "values": {"formation_energy_eV_per_atom": -1.89, "energy_above_hull_meV_per_atom": 0, "cohesive_energy_eV_per_atom": 4.26, "band_gap_eV": 2.12, "gap_is_direct": true, "least_direct_gap_eV": 2.12, "density_g_per_cm3": 5.42, "volume_Å3_per_atom": 29.47, "magnetic_order": "none", "dimensions_of_bonding": 3, "is_polar": false, "nearest_neighbours_Å": {"Zn–Se": 2.45, "Ba–Se": 3.2}, "neighbours": {"Ba1": "7 Se at 3.26 to 3.38 Å [1 more Se at 4.23 Å]", "Ba2": "7 Se at 3.20 to 3.45 Å", "Zn": "4 Se (1 at 2.45, 1 at 2.46 and 2 at 2.57 Å) [ZnSe₄ tetrahedron, angles 107 to 118°]", "Se1": "1 Zn at 2.46 Å and 5 Ba (2 at 3.26, 2 at 3.27 and 1 at 3.29 Å)", "Se2": "1 Zn at 2.45 Å and 5 Ba (2 at 3.20, 2 at 3.35 and 1 at 3.45 Å)", "Se3": "2 Zn at 2.57 Å (118° apart) and 4 Ba (2 at 3.37, 1 at 3.38 and 1 at 3.39 Å)"}, "shortest_distances_of_other_pairs_Å": {"Ba–Zn": 3.64}, "lowest_mixture_of_other_formulas": [{"formula": "BaSe", "space_group": "Fm-3m", "share_of_atoms": 0.667, "formation_energy_eV_per_atom": -2.395, "structure_is_from": "the Materials Project"}, {"formula": "ZnSe", "space_group": "F-43m", "share_of_atoms": 0.333, "formation_energy_eV_per_atom": -0.828, "structure_is_from": "the Materials Project"}], "energy_above_that_mixture_meV_per_atom": -17}, "notes_on_the_results": {"notes": ["Through its 7 Se, Ba1 shares faces with 2 Ba, edges with 7 Ba and 4 Zn, and corners with 7 Ba. Through its 7 Se, Ba2 shares edges with 11 Ba and 3 Zn, and corners with 3 Ba and 4 Zn. Through its 4 Se, Zn shares edges with 7 Ba, and corners with 4 Ba and 2 Zn (Zn–Se–Zn 118°).", "The relaxed crystal is itself among the listed phases, one from the Materials Project, and the Materials Project or the COD lists a sample in its space group.", "No moments survive from a start with parallel spins.", "The band gap is direct, at Γ."]}, "run_times": {"relaxation_and_ground_state": ["r²SCAN+rVV10 single point (24 atoms, 12 k-points, spin-polarised): 35 s on 4 vCPUs (AMD EPYC).", "r²SCAN+rVV10 single point (24 atoms, 72 k-points): 16 s on 16 vCPUs (AMD EPYC).", "r²SCAN+rVV10 relaxation (24 atoms, 12 k-points, 5 steps): 12 s on 16 vCPUs (AMD EPYC).", "r²SCAN+rVV10 single point with band energies (24 atoms, 12 k-points, bands at 32 k-points): 19 s on 16 vCPUs (AMD EPYC).", "r²SCAN+rVV10 single point with band energies (24 atoms, 12 k-points, bands at 4 k-points): 21 s on 4 vCPUs (AMD EPYC).", "Together these used 16 vCPU-minutes."]}}